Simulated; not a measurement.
{"molecule": "TaI5", "what": "How tantalum pentaiodide ionises, takes up an electron and breaks into ions, in the gas", "formula": "I5Ta", "about": "Each species is calculated as one molecule in vacuum, in its lowest form found. Molecules are chosen to fill series, and some have never been made.", "series": ["The ions of MI5, in the gas", "The ions of TaX5, in the gas", "The ions of TaCl₅₋ₙIₙ, in the gas", "The ions of TaIₙ, in the gas", "Ions by the loss of I from MI5, in the gas", "Ions by the loss of X from TaX5, in the gas", "Ions by the loss of I from TaIₙ, in the gas"], "method": {"program": "PySCF 2.15.1, with density fitting. Our own code converges most of its orbitals, by direct minimisation, moves the atoms, and does some of its sums in a faster order.", "structures": "Relaxed in ωB97X-D3(BJ) and def2-TZVP (def2-SVP on C and H past 12 atoms), with core potentials beyond Kr, and with diffuse s and p functions for an anion. Differences of its forces gave the harmonic vibrations. Hirshfeld's charges and spins rest on spherical, spin-restricted Hartree–Fock atoms in their ground configurations, with fractional fillings.", "search": "A neutral's shapes, conformers and spins were searched with the learned potential OrbMol-v2, and then with DFT. Each ion was relaxed in its likely spins, first in def2-SVP, from the neutral's structure, from forms that the potential proposed and, with up to 8 atoms, from stretched and bent ones. It's the lowest form that any start reached, even if its bonds changed. Other isomers weren't searched for, and may lie lower.", "energies": "Differences of single points on those structures, with all electrons and scalar relativity (X2C), in x2c-TZVPPall with diffuse s, p and d functions (on H, x2c-TZVPall with a diffuse s). Each electronic state is the lowest found in ωB97X-D3(BJ), and the other methods start from it. Open shells are unrestricted, and so is a singlet where that was found to lower it. The main method is ωB97M-V, whose VV10 term is added after convergence, and B2GP-PLYP is a double hybrid. Each species has the spin that is lowest in ωB97M-V, unless all three other functionals put another lower. PBE0, and r²SCAN more so, tend to spread a hole or an extra electron too widely, which makes such ions too stable. An anion counts only if it holds its electron, in ωB97M-V and at its own structure, since the energy of one that doesn't depends on the basis.", "CCSD(T)": "On BHandHLYP's determinant of the same state, in x2c-QZVPPall with diffuse s to f functions (on H, x2c-TZVPPall with diffuse s and p). The empty orbitals are cut to the natural ones with fillings over about 10⁻⁴, and MP2 adds the rest. The valence is correlated, with the outer core of groups 1 to 12 and the filled d shell of groups 13 and 14. It isn't extrapolated to a complete basis.", "shared_terms": "Every method's value includes the same spin–orbit shift, from two-component X2C with Boettger's screening, in a split-valence basis, with 30% exact and 70% non-collinear Slater exchange, whose spin part is scaled where a transition metal's spin would otherwise change. In tests that scaling itself lowered a state by up to 0.14 eV (2% of an ionisation energy), and which states had it isn't recorded. The shift can also miss much of a degenerate level's lowering, which matters most in small radicals of heavy metals. Adiabatic values and thresholds are for 0 K, with the same unscaled zero-point energies. Vertical ones have none. An affinity is positive where the anion lies below the neutral.", "neutrals_whose_search_was_refined_in_PBE0-D3(BJ)_in_dft": ["TaI5", "TaI4"]}, "checks_against_measurements": ["On 24 measured vertical ionisation energies of transition metals' compounds (d⁰ and d¹⁰ halides and oxides, metallocenes and two carbonyls), ωB97M-V is off by a mean of 0.22 eV (2.3%), which passes the limit of 5% that was set beforehand, as do its trends. It had no case like this one, so this counts as unchecked.", "On 23 measured adiabatic ionisation energies of transition metals' compounds (small oxides, carbonyls, Cp compounds and three monofluorides), ωB97M-V is off by a mean of 0.22 eV (2.9%), which passes the limit of 5% that was set beforehand, as do its trends. It had no case like this one, so this counts as unchecked.", "On 36 measured adiabatic electron affinities of transition metals' compounds (mostly oxides and carbonyls, with only two halides), ωB97M-V is off by a mean of 0.20 eV (9.8%), which passes the limit of 12% that was set beforehand, as do its trends. It had no case like this one, so this counts as unchecked.", "On 14 measured vertical detachment energies (two thirds of them of metal halides' closed-shell anions), ωB97M-V is off by a mean of 0.13 eV (2.7%), but that is too few to judge. It gave no value for 1 more. Its mean signed error is -2.0%, and its largest is 0.22 eV. Its differences between related molecules are 17% off, and 5 of the 5 that are clearly not zero have the right sign. The other methods' mean errors are PBE0-D3(BJ) 11.1% on 14, r²SCAN-D4 15.0% on 14, B2GP-PLYP-D3(BJ) 5.4% on 14, CCSD(T) 1.2% on 14.", "On 16 measured thresholds of dissociative ionisation (of halomethanes, three hydrides and three carbonyls), ωB97M-V is off by a mean of 0.25 eV (2.1%), which passes the limit of 3% that was set beforehand, as do its trends. It had no case like this one, so this counts as unchecked.", "Vertical affinities and the other thresholds have no check of their own."], "check_of_the_search": "120 of these molecules, of up to 25 atoms, were drawn at random and calculated again from other starts, with twice the search. Of 63 main-group ones, 59 kept their ionisation energies and adiabatic affinity within 0.05 eV (about 0.5% of an ionisation energy), and in 1 a value changed by over 0.2 eV or only one search found the ion. Of 57 with a transition metal, 54 kept their ionisation energies and adiabatic affinity within 0.05 eV (about 0.5% of an ionisation energy), and in none a value changed by over 0.2 eV or only one search found the ion.", "check_in_a_second_code": "Psi4 1.11 repeated ωB97M-V's single points for 56 small molecules drawn at random, from its own first guess and with no search for the electronic state. Of 99 adiabatic ionisation energies and affinities, 88 agree within 0.02 eV (about 0.2% of an ionisation energy, or 1% of an affinity), and 9 differ by over 0.1 eV. In 8 of those Psi4's total energies are the higher, as they would be if it stopped in a higher state. The median difference is 0.3 meV. ", "doubts": ["ωB97X-D3(BJ)'s bonds from iodine to heavy atoms are often 1 to 2% shorter than PBE0-D3(BJ)'s, and probably too short and stiff. We estimate that this lowers every method's vertical affinity and detachment energy by about 0.05 eV for each iodine, and by up to 0.3 eV (10 to 17%) in SnI4.", "Some of these results are doubtful; see the notes after them."], "ionisation": {"vertical_ionisation_energy": {"eV": {"ωB97M-V": 8.75, "PBE0-D3(BJ)": 8.38, "r²SCAN-D4": 8.18, "B2GP-PLYP-D3(BJ)": 8.51, "CCSD(T)": 8.56}, "agreement": "They agree on its sign, and span 0.57 eV (7% of ωB97M-V's).", "of_which_eV": {"spin–orbit": -0.3}}, "adiabatic_ionisation_energy": {"the_ion_is": "rearranged", "eV": {"ωB97M-V": 8.25, "PBE0-D3(BJ)": 8.09, "r²SCAN-D4": 8.07, "B2GP-PLYP-D3(BJ)": 8.09, "CCSD(T)": 8.17}, "agreement": "They agree on its sign, and span 0.18 eV (2% of ωB97M-V's).", "of_which_eV": {"zero-point": 0.0, "spin–orbit": -0.04}}, "the_ion's_relaxation_from_the_neutral's_structure_in_ωB97M-V_eV": -0.76, "the_orbital_that_is_emptied_in_ωB97M-V": {"percent_on": {"I 5p": 100}, "rms_radius_Å": 2.6, "without_that_electron_it_is_a": "doublet"}, "notes": ["TaI5⁺ has 1 new I–I contact at a bonding distance (3.02 Å).", "A spectrum is unlikely to show the adiabatic value, since that form is so unlike the neutral, and a barrier may lie between them."]}, "attachment": {"vertical_electron_affinity": {"eV": {"ωB97M-V": 3.08, "PBE0-D3(BJ)": 2.75, "r²SCAN-D4": 2.59, "B2GP-PLYP-D3(BJ)": 2.55, "CCSD(T)": 2.75}, "agreement": "They agree on its sign, and span 0.53 eV (17% of ωB97M-V's).", "of_which_eV": {"spin–orbit": 0.08}}, "adiabatic_electron_affinity": {"eV": {"ωB97M-V": 3.35, "PBE0-D3(BJ)": 3.0, "r²SCAN-D4": 2.88, "B2GP-PLYP-D3(BJ)": 2.8, "CCSD(T)": 3.08}, "agreement": "They agree on its sign, and span 0.55 eV (16% of ωB97M-V's).", "of_which_eV": {"zero-point": 0.01, "spin–orbit": 0.07}}, "anion's_vertical_detachment_energy": {"eV": {"ωB97M-V": 3.31, "PBE0-D3(BJ)": 2.95, "r²SCAN-D4": 2.78, "B2GP-PLYP-D3(BJ)": 2.73, "CCSD(T)": 2.94}, "agreement": "They agree on its sign, and span 0.58 eV (18% of ωB97M-V's).", "of_which_eV": {"spin–orbit": 0.06}}, "the_ion's_relaxation_from_the_neutral's_structure_in_ωB97M-V_eV": -0.26, "the_extra_electron's_orbital_in_the_relaxed_anion_in_ωB97M-V": {"percent_on": {"Ta 5d": 69, "I 5p": 27, "beyond the free atoms' filled and partly filled shells": 4}, "rms_radius_Å": 1.9, "without_that_electron_it_is_a": "singlet"}}, "breaking": {"a_threshold_is": "The least energy that an electron has to bring, for two parts at rest in their lowest forms. An ion can appear later than that, since no barrier or rate of breaking is calculated, and attachment happens only at the molecule's resonances, which aren't calculated either. A negative threshold means that the step gives out energy. To break a bond into neutrals or an ion pair, an electron usually has to excite the molecule first, which can take several eV more than the energy given. Only the breaks that are listed were calculated, and another, such as one within a ligand or the loss of H2 or HX, may need less.", "breaks": [{"parts": [{"species": "TaI4", "name": "tantalum tetraiodide", "spins": {"TaI4": "doublet", "TaI4⁺": "singlet", "TaI4⁻": "triplet"}, "in_ωB97M-V_eV": {"adiabatic ionisation energy": 6.88, "adiabatic electron affinity": 2.62}}, {"species": "I", "name": "iodine atom", "spins": {"I": "doublet", "I⁺": "triplet", "I⁻": "singlet"}, "in_ωB97M-V_eV": {"adiabatic ionisation energy": 10.32, "adiabatic electron affinity": 2.92}}], "thresholds": [{"bond dissociation energy at 0 K": "TaI5 → TaI4 + I", "eV": {"ωB97M-V": 1.67, "PBE0-D3(BJ)": 2.02, "r²SCAN-D4": 1.98, "B2GP-PLYP-D3(BJ)": 2.26, "CCSD(T)": 1.81}, "agreement": "They agree on its sign, and span 0.59 eV (35% of ωB97M-V's).", "of_which_eV": {"zero-point": -0.02, "spin–orbit": -0.25}}, {"dissociative ionisation": "e⁻ + TaI5 → TaI4⁺ + I + 2 e⁻", "eV": {"ωB97M-V": 8.55, "PBE0-D3(BJ)": 8.66, "r²SCAN-D4": 8.53, "B2GP-PLYP-D3(BJ)": 8.63, "CCSD(T)": 8.4}, "agreement": "They agree on its sign, and span 0.26 eV (3% of ωB97M-V's).", "of_which_eV": {"zero-point": -0.01, "spin–orbit": -0.28}, "dissociation_energy_of_TaI5⁺_into_these_in_ωB97M-V_eV": 0.3}, {"dissociative ionisation": "e⁻ + TaI5 → TaI4 + I⁺ + 2 e⁻", "eV": {"ωB97M-V": 11.99, "PBE0-D3(BJ)": 12.38, "r²SCAN-D4": 12.36, "B2GP-PLYP-D3(BJ)": 12.53, "CCSD(T)": 12.07}, "agreement": "They agree on its sign, and span 0.54 eV (5% of ωB97M-V's).", "of_which_eV": {"zero-point": -0.02, "spin–orbit": -0.46}, "dissociation_energy_of_TaI5⁺_into_these_in_ωB97M-V_eV": 3.74}, {"dissociative attachment": "e⁻ + TaI5 → TaI4⁻ + I", "eV": {"ωB97M-V": -0.95, "PBE0-D3(BJ)": -0.39, "r²SCAN-D4": -0.39, "B2GP-PLYP-D3(BJ)": 0.04, "CCSD(T)": -0.6}, "agreement": "They leave its sign open, as one is within 0.05 eV of zero, and span 0.99 eV (104% of ωB97M-V's).", "of_which_eV": {"zero-point": -0.03, "spin–orbit": -0.23}, "dissociation_energy_of_TaI5⁻_into_these_in_ωB97M-V_eV": 2.4}, {"dissociative attachment": "e⁻ + TaI5 → TaI4 + I⁻", "eV": {"ωB97M-V": -1.26, "PBE0-D3(BJ)": -0.95, "r²SCAN-D4": -1.02, "B2GP-PLYP-D3(BJ)": -0.65, "CCSD(T)": -1.13}, "agreement": "They agree on its sign, and span 0.61 eV (48% of ωB97M-V's).", "of_which_eV": {"zero-point": -0.02, "spin–orbit": 0.05}, "dissociation_energy_of_TaI5⁻_into_these_in_ωB97M-V_eV": 2.09}, {"ion pair": "e⁻ + TaI5 → TaI4⁺ + I⁻ + e⁻", "eV": {"ωB97M-V": 5.63, "PBE0-D3(BJ)": 5.69, "r²SCAN-D4": 5.52, "B2GP-PLYP-D3(BJ)": 5.72, "CCSD(T)": 5.46}, "agreement": "They agree on its sign, and span 0.26 eV (5% of ωB97M-V's).", "of_which_eV": {"zero-point": -0.01, "spin–orbit": 0.03}}]}], "notes": ["In ωB97M-V the lowest dissociative ionisation here is e⁻ + TaI5 → TaI4⁺ + I + 2 e⁻, at 8.55 eV. It's the lowest in the other methods too.", "In ωB97M-V the lowest dissociative attachment here is e⁻ + TaI5 → TaI4 + I⁻, at -1.26 eV. It's the lowest in the other methods too."]}, "structures": [{"species": "TaI5", "spin": "singlet", "in_ωB97X-D3(BJ)": {"parts": [{"part": "Ta", "count": 1, "Hirshfeld_charge_e": 0.34}, {"part": "I", "count": 2, "distances_Å": {"Ta–I": 2.648}, "Hirshfeld_charge_e": -0.1}, {"part": "I", "count": 3, "distances_Å": {"Ta–I": 2.607}, "Hirshfeld_charge_e": -0.05}], "angles_degrees": {"I–Ta–I": [90, 120, 180]}, "zero_point_energy_eV": 0.092, "harmonic_wavenumbers_cm⁻¹": "21 23 72 73 87 88 89 150 192 221 237 237", "atoms_Å": "Ta 0.000 0.000 0.000; I 1.665 2.058 -0.084; I 1.489 -1.131 1.816; I -1.660 -2.062 0.090; I 0.436 -0.467 -2.527; I -1.939 1.588 0.715"}}, {"species": "TaI5⁺", "spin": "doublet", "⟨S²⟩_in_ωB97M-V": 0.76, "starts_relaxed": {"by the learned potential": 19, "by DFT": 8}, "in_ωB97X-D3(BJ)": {"parts": [{"part": "Ta", "count": 1, "Hirshfeld_charge_e": 0.33, "Hirshfeld_spin": 0.02}, {"part": "I", "count": 1, "distances_Å": {"Ta–I": 2.567}, "Hirshfeld_charge_e": 0.08, "Hirshfeld_spin": 0.01}, {"part": "I", "count": 1, "distances_Å": {"Ta–I": 2.715}, "Hirshfeld_charge_e": 0.17, "Hirshfeld_spin": 0.49}, {"part": "I", "count": 1, "distances_Å": {"Ta–I": 2.73}, "Hirshfeld_charge_e": 0.15, "Hirshfeld_spin": 0.47}, {"part": "I", "count": 1, "distances_Å": {"Ta–I": 2.523}, "Hirshfeld_charge_e": 0.15, "Hirshfeld_spin": 0.0}, {"part": "I", "count": 1, "distances_Å": {"Ta–I": 2.555}, "Hirshfeld_charge_e": 0.1, "Hirshfeld_spin": 0.01}], "angles_degrees": {"I–Ta–I": [67, 87, 90, 100, 102, 104, 107, 110, 139, 149]}, "zero_point_energy_eV": 0.097, "harmonic_wavenumbers_cm⁻¹": "5i 54 61 71 72 78 136 140 195 243 251 267", "atoms_Å": "Ta 0.000 0.000 0.000; I 1.686 1.852 0.561; I 1.487 -1.629 1.584; I -1.368 -2.226 0.794; I 0.444 -0.520 -2.429; I -2.169 1.345 0.106"}}, {"species": "TaI5⁻", "spin": "doublet", "⟨S²⟩_in_ωB97M-V": 0.76, "starts_relaxed": {"by the learned potential": 19, "by DFT": 8}, "in_ωB97X-D3(BJ)": {"parts": [{"part": "Ta", "count": 1, "Hirshfeld_charge_e": 0.23, "Hirshfeld_spin": 0.79}, {"part": "I", "count": 2, "distances_Å": {"Ta–I": 2.72}, "Hirshfeld_charge_e": -0.31, "Hirshfeld_spin": 0.07}, {"part": "I", "count": 2, "distances_Å": {"Ta–I": 2.655}, "Hirshfeld_charge_e": -0.22, "Hirshfeld_spin": 0.04}, {"part": "I", "count": 1, "distances_Å": {"Ta–I": 2.649}, "Hirshfeld_charge_e": -0.18, "Hirshfeld_spin": 0.0}], "angles_degrees": {"I–Ta–I": [89, 90, 91, 118, 121, 178]}, "zero_point_energy_eV": 0.083, "harmonic_wavenumbers_cm⁻¹": "21 24 59 67 72 74 78 139 172 196 216 222", "atoms_Å": "Ta 0.000 0.000 0.000; I 1.675 2.142 -0.063; I 1.504 -1.080 1.902; I -1.698 -2.118 0.163; I 0.460 -0.501 -2.560; I -1.977 1.601 0.760"}}], "notes_on_the_results": {"doubts": ["ωB97M-V is 0.38 eV from CCSD(T) for the anion's vertical detachment energy (and over 0.35 eV for 1 threshold), so the main value is unsure.", "CCSD(T) is unsure, since its triples move it by 0.66 eV for e⁻ + TaI5 → TaI4⁻ + I.", "The spin–orbit shift, which is only rough for a transition metal's ions, is 0.46 eV for e⁻ + TaI5 → TaI4 + I⁺ + 2 e⁻ (and over 0.3 eV for the vertical ionisation energy).", "In CCSD(T) the adiabatic affinity is above the vertical detachment energy, by up to 0.12 eV in electronic energy, which a method's own lowest structures and states couldn't give. These are single points on ωB97X-D3(BJ)'s, so at least one of the two values is poor there."]}, "run_times": ["ωB97X-D3(BJ) relaxations of a neutral species, with its vibrations, and its single points in four functionals and with spin–orbit coupling, and its ions at that structure, its Hartree–Fock orbitals and its dipole in small fields, in PySCF, 2 runs (5 to 6 atoms): 1,464 to 2,582 s each on 16 vCPUs (AMD EPYC).", "CCSD(T) in a quadruple-zeta basis, in PySCF, 6 runs (6 atoms): 657 to 11,124 s each on 32 vCPUs (AMD EPYC, Intel Xeon).", "search over the ions' shapes, conformers and spins, with the learned potential OrbMol-v2, 2 runs (5 to 6 atoms): 53 to 55 s each on 4 vCPUs (AMD EPYC).", "ωB97X-D3(BJ) relaxations of a cation, with its vibrations, and its single points in four functionals and with spin–orbit coupling, in PySCF, 2 runs (5 to 6 atoms): 1,291 to 2,222 s each on 16 vCPUs (AMD EPYC, Intel Xeon).", "ωB97X-D3(BJ) relaxations of an anion, with its vibrations, and its single points in four functionals and with spin–orbit coupling, in PySCF, 2 runs (5 to 6 atoms): 1,541 to 2,815 s each on 16 vCPUs (AMD EPYC).", "CCSD(T) in a quadruple-zeta basis, in PySCF, 6 runs (5 atoms): 318 to 5,161 s each on 16 vCPUs (AMD EPYC).", "ωB97X-D3(BJ) relaxations of a neutral species, with its vibrations, and its single points in four functionals and with spin–orbit coupling, and its ions at that structure, its Hartree–Fock orbitals and its dipole in small fields, in PySCF (1 atoms): 43 s on 4 vCPUs (AMD EPYC).", "CCSD(T) in a quadruple-zeta basis, in PySCF, 3 runs (1 atoms): 11 to 45 s each on 4 vCPUs (AMD EPYC).", "ωB97X-D3(BJ) relaxations of a cation, with its vibrations, and its single points in four functionals and with spin–orbit coupling, in PySCF (1 atoms): 61 s on 4 vCPUs (AMD EPYC).", "ωB97X-D3(BJ) relaxations of an anion, with its vibrations, and its single points in four functionals and with spin–orbit coupling, in PySCF (1 atoms): 39 s on 4 vCPUs (AMD EPYC)."]}